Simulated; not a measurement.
{"formula": "NbN", "space_group": "Fm-3m", "property": "relaxed structure and ground state", "method": {"name": "LAK", "program": "VASP 6.6.1", "in_general": "The crystal is relaxed with density functional theory in VASP, a plane-wave PAW code, using LAK, a meta-GGA functional, with spin. DFT starts from a learned potential's guess (PET-MAD or PET-OMat) where that lies near the starting structure, and from the starting structure too where the guess goes far. A few collinear magnetic orders are tried wherever a moment survives, and the relaxation keeps the starting symmetry unless such an order lowers it. All this is at 0 K, for perfectly ordered crystals, without zero-point energy, spin–orbit coupling, a Hubbard U or long-range dispersion forces. VASP gives the energies, forces and stresses, and our own optimiser moves the atoms and the cell, with the stress corrected for the finite cutoff."}, "structure": {"cell": {"a": 4.45}, "sites": [["Nb", "4a", 0, 0, 0], ["N", "4b", 0.5, 0.5, 0.5]], "relaxed_in": "LAK", "starting_structure": "a measured one from the Crystallography Open Database", "before_relaxation": {"space_group": "Fm-3m", "cell": {"a": 4.382}, "sites": [["Nb", "4a", 0, 0, 0], ["N", "4b", 0.5, 0.5, 0.5]]}}, "values": {"volume_Å3_per_atom": 11.02, "density_g_per_cm3": 8.06, "formation_energy_eV_per_atom": -1.002, "band_gap_eV": 0.0, "magnetic_order": "none"}, "measured": ["Measured at an unlisted temperature: a = 4.382 Å (Yen et al., Journal of Applied Physics 38, 2268, 1967; COD 1539407). The relaxed volume is 4.7% larger."], "notes_on_the_results": {"notes": ["Relaxed NbN: space group Fm-3m, 2 atoms in the primitive cell, 11.02 Å³ per atom, 8.06 g/cm³", "Neighbours: Nb has 6 N at 2.23 Å and 12 Nb at 3.15 Å [NbN₆ octahedron]. N has 6 Nb at 2.23 Å.", "Formation energy: −1.002 eV per atom, from bcc Nb (space group Im-3m) and N₂ molecules.", "Magnetism: no moments. No lower state came from starting with parallel spins.", "Band gap (LAK): none, so it is a metal. The density of states at the Fermi level, averaged over about 0.1 eV, is 0.45 per eV per atom."]}, "run_times": {"this_calculation": ["VASP, LAK single point, 3 runs (2 atoms, light settings): from 27 s (6×6×6 k-mesh, spin-polarised) to 50 s (12×12×12 k-mesh, spin-polarised) on 4 vCPUs (AMD EPYC), summing to 1.8 min.", "The learned potential PET-OMat, finite-difference Hessian to precondition DFT's relaxation, 2 runs (2 atoms): 10 to 11 s each on 4 vCPUs (AMD EPYC).", "VASP, LAK relaxation, 2 runs (2 atoms): 57 s (13×13×13 k-mesh, 2 steps) and 2.1 min (17×17×17 k-mesh, 3 steps) on 4 vCPUs (AMD EPYC).", "VASP, LAK single point with band energies (2 atoms, 2,000 k-points, bands at 177 k-points): 62 s on 4 vCPUs (AMD EPYC).", "Together these used 25 vCPU-minutes."]}}